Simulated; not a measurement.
{"formula": "Ag2ZnSiS4", "space_group": "Pmn2_1", "property": "point defect", "of": {"defect": "F on S's site", "site": ["S", "2a", 0, 0.3909, 0.8452]}, "method": {"name": "r²SCAN supercell at one k-point, searched from several starting structures in PBEsol, corrected for its size, and set against HSE06's band edges", "program": "VASP 6.6.1, with our DFT code for the band edges and the permittivity, and pydefect 0.10.1 for the correction"}, "notes": ["F₂ is taken as no richer than at 1000 K and 1 bar, and all else is at 0 K.", "The remaining notes are on the crystal's structure and ground state.", "r²SCAN puts Cu's and Ag's filled d levels too high, so such a compound's gap is typically 0.6 to 1.1 eV too narrow, and can close."], "caution": "Some of these results are doubtful; see the notes after them.", "structure": {"cell": {"a": 7.321, "b": 7.045, "c": 6.444}, "sites": [["Ag", "4b", 0.2395, 0.1662, 0], ["Zn", "2a", 0, 0.3614, 0.4809], ["Si", "2a", 0, 0.6637, 0.9849], ["S", "2a", 0, 0.3909, 0.8452], ["S", "2a", 0, 0.6522, 0.3152], ["S", "4b", 0.2387, 0.8196, 0.8904]], "relaxed_in": "r²SCAN", "starting_structure": "a calculated one from the Open Quantum Materials Database"}, "values": {"host_band_gap_eV": 2.54, "stable_charges": [1, -1], "transition_levels": [{"charges": "+1/-1", "above_valence_band_eV": 1.88, "below_conduction_band_eV": 0.66}], "formation_energy_with_fermi_level_at_valence_band_top_eV": {"+1": 0.0, "-1": 3.76}, "formation_energy_with_fermi_level_in_mid_gap_eV": 1.27, "growth_for_these_energies": {"favours_the_defect": "most", "chemical_potentials_from_elements_at_0_K_eV": {"F": -3.94, "S": -0.57}, "in_equilibrium_with": ["elemental Ag", "solid SiS₂ from the Materials Project", "solid ZnS from the Materials Project", "solid SiF₄ from the Materials Project"]}}, "ground_state": {"method": "r²SCAN", "program": "our DFT code", "energy_above_hull_meV_per_atom": 14, "magnetic_order": "none"}, "notes_on_the_results": {"notes": ["Charges from +1 to −1 were calculated, in a supercell of 48 atoms whose images lie 9.5 Å apart. There, at one mean-value k-point, away from Γ, VASP relaxed 14 defect structures with PBEsol, and then, with r²SCAN, the best at each charge that the defect held. A relaxation stops, often at its first step in the second functional, once it is predicted to gain under 4 meV more in the first or 8 meV in the second, and that gain is counted. One that runs out of steps may have up to 50 meV left. The size correction (after Kumagai and Oba) uses a static permittivity of 7.9 to 8.8 by axis. Of three sites it is on the one that is lowest at a charge of +1, by 0.18 and 0.25 eV in PBEsol. Its other charges were started only there, and on another site its levels may differ.", "Aligned by the mean electrostatic potential, HSE06's valence-band top lies 0.50 eV below r²SCAN's, and its conduction-band bottom 0.20 eV above r²SCAN's, whose gap is 1.85 eV with the supercell's settings. Unless it is said below, a deep level stays put while those edges move, so its depth changes by that edge's shift.", "The level (+1/−1) takes more than one electron at once (negative U), and there the charge 0 lies 0.61 eV higher by a hydrogen-like estimate.", "At a charge of +1, it has 1 Si at 1.61 Å, where S had 1 Si at 2.12 Å, 1 Zn at 2.36 Å and 2 Ag at 2.56 Å (of which 2 Ag are now 3.49 Å away and 1 Zn is now 3.48 Å away), and lies 0.7 Å off the site. At a charge of −1, it has 1 Si at 1.81 Å and 1 Zn at 2.07 Å, where S had 1 Si at 2.12 Å, 1 Zn at 2.36 Å and 2 Ag at 2.56 Å (of which 2 Ag are now 2.97 Å away), and lies 1.3 Å off the site, and 2 Ag atoms have moved 0.8 Å towards the defect's site.", "Only the nearest neighbours are listed, so longer bonds may be left out. HSE06 often makes so wide a gap too narrow, by a few tenths of an eV or, in the widest, by over 2 eV, so levels may lie further from one edge or both than is given, and one just inside the true gap may be missed. The edges' error also passes into the formation energies of charged states, and of those with a shallow or localised carrier.", "The remaining notes are on the crystal's structure and ground state.", "The crystal lies 14 meV per atom above another structure of this formula, one from the Materials Project in space group Pc."], "on_the_method": {"known_error": "Twenty donors' levels were 0.15 eV from measured ones on average, but the seven deeper than 0.1 eV were 0.4 off and the worst 1.4; formation energies were 0.5 eV off for Schottky and Frenkel pairs, nearly all in halides, and a like calculation of neutral oxygen vacancies was 0.8 eV off."}}, "run_times": {"this_property": ["Our DFT code, r²SCAN single point (16 atoms, 36 k-points): 12 s on 4 vCPUs (AMD EPYC).", "Our DFT code, HSE06 single point (16 atoms, 36 k-points): 84 s on 16 vCPUs (AMD EPYC).", "Our DFT code, r²SCAN single point with band energies (16 atoms, 54 k-points, bands at 4 k-points): 16 s on 4 vCPUs (AMD EPYC).", "Our DFT code, r²SCAN DFPT Γ-point phonons, permittivity and Born charges with their ground state (16 atoms, 48 k-points, 150-point k-mesh for the density and further k-points of its own for the field's response): 2.2 min on 16 vCPUs (AMD EPYC).", "pydefect, finite-size charge corrections, 16 runs: 2 to 3 s each on 4 vCPUs (AMD EPYC), summing to 33 s.", "Its runs, timed or not, include those on the perfect crystal, and any on an element, but not those behind its hull of competing phases."]}}